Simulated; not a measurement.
{"material": "Nb₃Ge on AlSb(110)", "family": "metallic compounds on III–V and II–VI semiconductors", "design": {"semiconductor": "AlSb", "face": "(110)", "contact": "Nb3Ge"}, "name": "Nb₃Ge on AlSb(110)", "semiconductor": "AlSb", "semiconductor_face": "(110)", "contact": "Nb3Ge", "contact_structure": "A15", "contact_space_group": "Pm-3n", "spin": "none, so any magnetic order is left out", "terminating_element": null, "segregated_element": null, "method": "Periodic cells of alternating semiconductor and contact, each with two interfaces and its own orientation of the contact, which takes the strain. The learned potential PET-MAD chose each cell's endings and arrangement. Our DFT code then relaxed all but the semiconductor's middle in r²SCAN (PAW, 480 eV). A barrier joins r²SCAN's Fermi level to the bulk's HSE06 band edges through the electrostatic potential in that middle, with spin–orbit coupling in the valence edge. It and the interface energy are means of the cell's two interfaces. The interface energy is against the bulk semiconductor and the strained contact, whose strain energy is the learned potential's, at the chemical potentials given, which are in the middle of any range that is left free, and against the pure element for any added atoms. That with no reservoir has each cell at the potentials that favour it least, of those that the two crystals allow. A relaxation has settled once its forces are under 0.12 eV/Å and the next step promises under 0.03 eV, or once they are under 0.35 eV/Å and two steps have gained under 0.03 eV.", "check_against_measurements": {"summary": "This method failed its comparison with measurements on such contacts. Against 47 published barriers of cleanly laid contacts on III–V crystals, nearly all pure metals and two on an antimony-covered face, it was 0.30 eV off (root mean square), and 0.19 eV too low on average. The difference between two contacts on one crystal was 0.22 eV off, which is worse than the 0.17 eV of predicting none, though the difference between two semiconductors under one metal did beat that. These compounds, the ordered alloys and interface energies are unchecked. So these values are this method's, and aren't known to be a real contact's.", "properties": {}}, "notes": ["every interface is clean and at 0 K; the search lets the outer 3 to 4 Å of each crystal mix, which for a reactive metal can take up most or all of the contact, as that may be only 11 Å thick", "the search is short and can miss the lowest arrangement, and the barriers have no image lowering or band bending", "the k-mesh is shifted to leave out the zone's centre, so states at a band's very edge aren't sampled; a negative barrier means that the Fermi level lies in the band, and its size is rough", "VASP supplied the band edges' small steps from the k-mesh to the true extrema, and the spin–orbit shift"], "electron_barrier_eV": 0.84, "hole_barrier_eV": 0.73, "hse06_band_gap_eV": 1.57, "interface_energy_J_per_m2": 0.83, "interface_energy_with_no_reservoir_J_per_m2": 0.98, "values_are": "means over the cells", "cells_without_a_result": 0, "barrier_standard_error_eV": 0.1, "barrier_standard_error_is": "from the 0.14 eV by which such a contact's cells usually scatter", "chemical_potentials_against_the_elements_eV": {"Al": -0.27, "Sb": -0.27, "Nb": -0.22, "Ge": -0.67}, "cells": [{"contact_face": "(110)", "contact_strains_percent": [-1.9, -1.9], "area_angstrom2": 108.0, "formula": "Al52Ge18Nb58Sb54", "electron_barrier_eV": 0.94, "hole_barrier_eV": 0.64, "interface_energy_J_per_m2": 0.8, "k_mesh": [4, 2, 1], "largest_force_eV_per_angstrom": 0.109, "relaxation_settled": true, "thickest_mixed_layer_angstrom": 0.0, "contact_atoms": 76, "contact_atoms_over_3.6_angstrom_from_the_semiconductors": 46, "structure_from_the_learned_potential": {"lattice_angstrom": [[8.74, 0.0, 0.0], [0.0, 12.361, 0.0], [-4.312, -6.156, 40.527]], "species": ["Nb", "Nb", "Nb", "Nb", "Nb", "Nb", "Ge", "Ge", "Ge", "Ge", "Ge", "Ge", "Nb", "Nb", "Nb", "Nb", "Nb", "Nb", "Nb", "Nb", "Nb", "Nb", "Nb", "Al", "Al", "Sb", "Sb", "Al", "Sb", "Al", "Sb", "Sb", "Sb", "Sb", "Al", "Al", "Sb", "Al", "Al", "Sb", "Al", "Sb", "Sb", "Al", "Sb", "Al", "Sb", "Al", "Al", "Al", "Al", "Al", "Sb", "Sb", "Sb", "Sb", "Al", "Al", "Al", "Al", "Sb", "Sb", "Sb", "Sb", "Al", "Al", "Al", "Al", "Sb", "Sb", "Sb", "Sb", "Al", "Al", "Al", "Al", "Sb", "Sb", "Sb", "Sb", "Al", "Al", "Al", "Al", "Sb", "Sb", "Sb", "Sb", "Al", "Al", "Al", "Al", "Sb", "Sb", "Sb", "Sb", "Al", "Sb", "Sb", "Al", "Al", "Sb", "Sb", "Al", "Al", "Al", "Sb", "Sb", "Sb", "Al", "Al", "Sb", "Sb", "Sb", "Al", "Al", "Al", "Al", "Sb", "Sb", "Sb", "Al", "Sb", "Sb", "Al", "Sb", "Sb", "Al", "Al", "Nb", "Nb", "Nb", "Nb", "Nb", "Nb", "Nb", "Nb", "Nb", "Nb", "Nb", "Ge", "Ge", "Ge", "Ge", "Ge", "Ge", "Nb", "Nb", "Nb", "Nb", "Nb", "Nb", "Nb", "Nb", "Nb", "Nb", "Nb", "Nb", "Nb", "Nb", "Nb", "Nb", "Nb", "Nb", "Ge", "Ge", "Ge", "Ge", "Ge", "Ge", "Nb", "Nb", "Nb", "Nb", "Nb", "Nb", "Nb", "Nb", "Nb", "Nb", "Nb", "Nb"], "cartesian_positions_angstrom": [[1.161, 11.712, -16.469], [1.187, 2.409, -16.437], [4.031, 7.601, -16.386], [6.945, 3.415, -16.357], [4.13, 10.749, -16.377], [7.037, 6.526, -16.322], [7.695, 0.835, -15.723], [3.418, 0.936, -15.72], [6.268, 9.117, -15.662], [1.897, 9.166, -15.63], [4.753, 5.013, -15.588], [0.445, 4.975, -15.498], [2.641, 3.472, -14.466], [8.46, 10.498, -14.469], [5.308, 2.454, -14.432], [5.801, 11.752, -14.384], [2.61, 6.629, -14.329], [8.505, 7.53, -14.2], [5.488, 7.094, -13.883], [2.294, 11.589, -13.9], [4.084, 9.422, -13.874], [8.624, 2.56, -13.863], [6.933, 4.747, -13.8], [0.893, 5.035, -12.796], [4.18, 4.879, -12.684], [6.632, 9.483, -12.537], [1.662, 8.892, -12.49], [8.68, 12.178, -12.269], [2.246, 1.699, -12.181], [4.317, 12.04, -12.072], [6.533, 1.6, -12.027], [7.396, 6.613, -11.641], [4.373, 4.58, -9.916], [0.118, 4.52, -9.891], [2.054, 9.41, -9.826], [6.627, 9.435, -9.801], [8.726, 11.074, -9.763], [2.291, 2.943, -9.791], [6.568, 3.082, -9.762], [4.329, 10.821, -9.715], [4.366, 6.17, -7.721], [6.586, 7.707, -7.718], [2.17, 7.729, -7.718], [0.029, 6.126, -7.7], [6.528, 1.551, -7.603], [4.363, 12.374, -7.588], [2.186, 1.515, -7.579], [8.715, 0.08, -7.543], [2.185, 3.09, -5.463], [2.185, 9.27, -5.463], [6.555, 3.09, -5.463], [6.555, 9.27, -5.463], [0.0, 10.816, -5.463], [0.0, 4.635, -5.463], [4.37, 10.816, -5.463], [4.37, 4.635, -5.463], [4.37, 6.18, -3.278], [4.37, 0.0, -3.278], [0.0, 6.18, -3.278], [0.0, 0.0, -3.278], [2.185, 1.545, -3.278], [2.185, 7.725, -3.278], [6.555, 1.545, -3.278], [6.555, 7.725, -3.278], [6.555, 9.27, -1.092], [6.555, 3.09, -1.092], [2.185, 9.27, -1.092], [2.185, 3.09, -1.092], [4.37, 4.635, -1.092], [4.37, 10.816, -1.092], [0.0, 4.635, -1.092], [0.0, 10.816, -1.092], [0.0, 0.0, 1.092], [0.0, 6.18, 1.092], [4.37, 0.0, 1.092], [4.37, 6.18, 1.092], [6.555, 7.725, 1.092], [6.555, 1.545, 1.092], [2.185, 7.725, 1.092], [2.185, 1.545, 1.092], [2.185, 3.09, 3.278], [2.185, 9.27, 3.278], [6.555, 3.09, 3.278], [6.555, 9.27, 3.278], [0.0, 10.816, 3.278], [0.0, 4.635, 3.278], [4.37, 10.816, 3.278], [4.37, 4.635, 3.278], [4.37, 6.18, 5.463], [4.37, 0.0, 5.463], [0.0, 6.18, 5.463], [0.0, 0.0, 5.463], [2.185, 1.545, 5.463], [2.185, 7.725, 5.463], [6.555, 1.545, 5.463], [6.555, 7.725, 5.463], [2.193, 9.37, 7.578], [4.371, 4.561, 7.599], [8.729, 4.564, 7.607], [6.552, 9.331, 7.596], [2.173, 3.03, 7.681], [4.388, 10.89, 7.693], [8.731, 10.87, 7.698], [6.551, 3.007, 7.709], [4.355, 6.238, 9.648], [0.021, 6.241, 9.654], [2.182, 7.752, 9.674], [6.567, 7.72, 9.707], [2.138, 1.488, 9.907], [4.358, 12.35, 9.967], [8.717, 12.281, 10.003], [6.572, 1.525, 9.998], [4.359, 4.717, 11.798], [0.134, 4.884, 11.887], [6.674, 3.414, 11.928], [6.532, 9.164, 11.919], [2.136, 9.126, 11.93], [2.21, 3.132, 12.006], [4.327, 10.634, 12.051], [8.729, 10.71, 12.245], [3.875, 1.179, 13.763], [4.3, 5.813, 14.189], [6.539, 7.662, 14.168], [2.26, 7.883, 14.312], [8.719, 5.982, 14.387], [6.768, 3.212, 14.626], [1.52, 2.868, 14.702], [4.36, 10.925, 14.855], [0.957, 11.28, 14.942], [7.046, 11.025, 15.863], [4.136, 3.282, 15.956], [5.627, 0.91, 15.966], [8.655, 8.791, 15.991], [2.311, 5.447, 16.036], [2.637, 0.474, 16.384], [8.51, 1.358, 16.392], [5.868, 5.587, 16.451], [5.433, 8.691, 16.562], [2.697, 9.666, 16.581], [8.47, 4.378, 16.659], [0.517, 11.174, 17.627], [4.82, 11.236, 17.67], [1.956, 3.014, 17.747], [3.497, 7.151, 17.814], [6.318, 2.954, 17.791], [7.746, 7.034, 17.833], [7.017, 9.629, 18.458], [4.182, 4.593, 18.484], [4.082, 1.438, 18.472], [7.097, 0.357, 18.476], [1.244, 8.61, 18.547], [1.219, 5.561, 18.613], [5.602, 7.107, 19.51], [8.522, 2.954, 19.46], [2.652, 11.22, 19.418], [4.153, 9.201, 19.474], [7.041, 5.009, 19.478], [1.216, 0.902, 19.405], [5.586, 11.746, 20.365], [8.519, 7.632, 20.423], [2.709, 3.489, 20.402], [8.493, 10.7, 20.353], [2.68, 6.573, 20.43], [5.565, 2.418, 20.402], [1.956, 9.194, 21.317], [4.867, 5.004, 21.322], [7.764, 0.895, 21.32], [6.322, 9.19, 21.322], [0.495, 5.006, 21.329], [3.393, 0.897, 21.326], [4.123, 10.704, 22.292], [7.042, 6.572, 22.21], [1.208, 2.427, 22.24], [4.146, 7.628, 22.218], [7.074, 3.486, 22.244], [1.23, 11.748, 22.283], [2.672, 5.006, 23.182], [5.582, 0.897, 23.243], [8.515, 9.193, 23.161], [1.233, 7.107, 23.132], [4.153, 2.954, 23.204], [7.018, 11.218, 23.217]]}, "structure_relaxed_in_r2scan": {"lattice_angstrom": [[8.74, 0.0, 0.0], [0.0, 12.361, 0.0], [-4.312, -6.155, 40.472]], "species": ["Nb", "Nb", "Nb", "Nb", "Nb", "Nb", "Ge", "Ge", "Ge", "Ge", "Ge", "Ge", "Nb", "Nb", "Nb", "Nb", "Nb", "Nb", "Nb", "Nb", "Nb", "Nb", "Nb", "Al", "Al", "Sb", "Sb", "Al", "Sb", "Al", "Sb", "Sb", "Sb", "Sb", "Al", "Al", "Sb", "Al", "Al", "Sb", "Al", "Sb", "Sb", "Al", "Sb", "Al", "Sb", "Al", "Al", "Al", "Al", "Al", "Sb", "Sb", "Sb", "Sb", "Al", "Al", "Al", "Al", "Sb", "Sb", "Sb", "Sb", "Al", "Al", "Al", "Al", "Sb", "Sb", "Sb", "Sb", "Al", "Al", "Al", "Al", "Sb", "Sb", "Sb", "Sb", "Al", "Al", "Al", "Al", "Sb", "Sb", "Sb", "Sb", "Al", "Al", "Al", "Al", "Sb", "Sb", "Sb", "Sb", "Al", "Sb", "Sb", "Al", "Al", "Sb", "Sb", "Al", "Al", "Al", "Sb", "Sb", "Sb", "Al", "Al", "Sb", "Sb", "Sb", "Al", "Al", "Al", "Al", "Sb", "Sb", "Sb", "Al", "Sb", "Sb", "Al", "Sb", "Sb", "Al", "Al", "Nb", "Nb", "Nb", "Nb", "Nb", "Nb", "Nb", "Nb", "Nb", "Nb", "Nb", "Ge", "Ge", "Ge", "Ge", "Ge", "Ge", "Nb", "Nb", "Nb", "Nb", "Nb", "Nb", "Nb", "Nb", "Nb", "Nb", "Nb", "Nb", "Nb", "Nb", "Nb", "Nb", "Nb", "Nb", "Ge", "Ge", "Ge", "Ge", "Ge", "Ge", "Nb", "Nb", "Nb", "Nb", "Nb", "Nb", "Nb", "Nb", "Nb", "Nb", "Nb", "Nb"], "cartesian_positions_angstrom": [[1.201, 11.688, -16.41], [1.163, 2.392, -16.378], [4.051, 7.588, -16.344], [6.949, 3.426, -16.371], [4.155, 10.744, -16.331], [7.033, 6.529, -16.332], [7.702, 0.84, -15.743], [3.424, 0.935, -15.723], [6.263, 9.095, -15.652], [1.929, 9.141, -15.636], [4.764, 5.013, -15.574], [0.434, 4.948, -15.505], [2.639, 3.467, -14.444], [8.482, 10.436, -14.421], [5.336, 2.456, -14.45], [5.929, 11.77, -14.297], [2.58, 6.571, -14.359], [8.48, 7.491, -14.153], [5.51, 7.108, -13.792], [2.31, 11.626, -13.895], [4.122, 9.401, -13.865], [8.613, 2.518, -13.872], [6.936, 4.765, -13.776], [0.844, 5.019, -12.836], [4.251, 4.81, -12.751], [6.627, 9.432, -12.504], [1.699, 8.867, -12.558], [8.639, 12.192, -12.291], [2.22, 1.679, -12.196], [4.299, 11.924, -12.066], [6.484, 1.537, -12.048], [7.485, 6.555, -11.594], [4.346, 4.609, -9.958], [0.075, 4.462, -9.849], [2.025, 9.37, -9.871], [6.631, 9.468, -9.773], [8.738, 11.095, -9.782], [2.297, 2.943, -9.808], [6.502, 3.053, -9.785], [4.3, 10.796, -9.683], [4.355, 6.167, -7.733], [6.575, 7.714, -7.717], [2.153, 7.726, -7.725], [0.012, 6.122, -7.695], [6.52, 1.549, -7.602], [4.349, 12.379, -7.582], [2.184, 1.534, -7.582], [8.724, 0.085, -7.55], [2.185, 3.09, -5.463], [2.185, 9.27, -5.463], [6.555, 3.09, -5.463], [6.555, 9.27, -5.463], [0.0, 10.816, -5.463], [0.0, 4.635, -5.463], [4.37, 10.816, -5.463], [4.37, 4.635, -5.463], [4.37, 6.18, -3.278], [4.37, 0.0, -3.278], [0.0, 6.18, -3.278], [0.0, 0.0, -3.278], [2.185, 1.545, -3.278], [2.185, 7.725, -3.278], [6.555, 1.545, -3.278], [6.555, 7.725, -3.278], [6.555, 9.27, -1.092], [6.555, 3.09, -1.092], [2.185, 9.27, -1.092], [2.185, 3.09, -1.092], [4.37, 4.635, -1.092], [4.37, 10.816, -1.092], [0.0, 4.635, -1.092], [0.0, 10.816, -1.092], [0.0, 0.0, 1.092], [0.0, 6.18, 1.092], [4.37, 0.0, 1.092], [4.37, 6.18, 1.092], [6.555, 7.725, 1.092], [6.555, 1.545, 1.092], [2.185, 7.725, 1.092], [2.185, 1.545, 1.092], [2.185, 3.09, 3.278], [2.185, 9.27, 3.278], [6.555, 3.09, 3.278], [6.555, 9.27, 3.278], [0.0, 10.816, 3.278], [0.0, 4.635, 3.278], [4.37, 10.816, 3.278], [4.37, 4.635, 3.278], [4.37, 6.18, 5.463], [4.37, 0.0, 5.463], [0.0, 6.18, 5.463], [0.0, 0.0, 5.463], [2.185, 1.545, 5.463], [2.185, 7.725, 5.463], [6.555, 1.545, 5.463], [6.555, 7.725, 5.463], [2.19, 9.364, 7.589], [4.366, 4.576, 7.605], [8.721, 4.571, 7.607], [6.536, 9.34, 7.601], [2.17, 3.036, 7.691], [4.371, 10.906, 7.698], [8.724, 10.868, 7.692], [6.546, 3.014, 7.714], [4.347, 6.235, 9.674], [-0.008, 6.26, 9.645], [2.166, 7.745, 9.676], [6.544, 7.745, 9.719], [2.131, 1.516, 9.936], [4.351, 12.36, 9.994], [8.72, 12.292, 9.996], [6.569, 1.536, 10.008], [4.311, 4.667, 11.792], [0.057, 4.948, 11.906], [6.649, 3.391, 11.976], [6.542, 9.186, 11.949], [2.09, 9.129, 11.922], [2.083, 3.185, 12.034], [4.297, 10.604, 12.048], [8.721, 10.765, 12.268], [3.88, 1.106, 13.81], [4.309, 5.751, 14.176], [6.508, 7.644, 14.175], [2.25, 7.878, 14.315], [8.693, 6.02, 14.426], [6.763, 3.162, 14.68], [1.586, 2.879, 14.752], [4.375, 10.891, 14.832], [0.919, 11.288, 14.937], [7.028, 10.985, 15.832], [4.146, 3.258, 15.943], [5.646, 0.862, 15.943], [8.663, 8.746, 15.968], [2.359, 5.493, 16.038], [2.62, 0.433, 16.373], [8.564, 1.329, 16.409], [5.941, 5.61, 16.404], [5.455, 8.698, 16.576], [2.709, 9.674, 16.565], [8.481, 4.35, 16.636], [0.51, 11.154, 17.614], [4.839, 11.226, 17.684], [1.994, 2.993, 17.76], [3.514, 7.152, 17.82], [6.313, 2.933, 17.802], [7.756, 7.03, 17.844], [7.019, 9.625, 18.5], [4.205, 4.582, 18.451], [4.107, 1.421, 18.469], [7.11, 0.352, 18.45], [1.215, 8.6, 18.467], [1.253, 5.544, 18.54], [5.618, 7.094, 19.5], [8.538, 2.949, 19.424], [2.651, 11.206, 19.394], [4.182, 9.195, 19.457], [7.068, 4.993, 19.45], [1.229, 0.89, 19.407], [5.611, 11.751, 20.364], [8.57, 7.621, 20.416], [2.737, 3.484, 20.384], [8.496, 10.697, 20.326], [2.677, 6.55, 20.419], [5.57, 2.419, 20.39], [1.984, 9.183, 21.288], [4.871, 4.981, 21.291], [7.778, 0.898, 21.301], [6.354, 9.179, 21.295], [0.512, 4.993, 21.307], [3.402, 0.89, 21.294], [4.122, 10.682, 22.242], [7.039, 6.547, 22.161], [1.213, 2.419, 22.199], [4.195, 7.617, 22.164], [7.113, 3.492, 22.214], [1.242, 11.74, 22.255], [2.695, 4.995, 23.158], [5.597, 0.884, 23.183], [8.536, 9.185, 23.12], [1.248, 7.101, 23.084], [4.174, 2.947, 23.188], [7.024, 11.21, 23.175]]}}, {"contact_face": "(110)", "contact_strains_percent": [4.0, 4.0], "area_angstrom2": 81.0, "formula": "Al43Ge12Nb42Sb41", "electron_barrier_eV": 0.74, "hole_barrier_eV": 0.83, "interface_energy_J_per_m2": 0.86, "rough_electron_barriers_at_the_semiconductors_upper_and_lower_faces_from_the_field_in_its_middle_eV": [0.84, 0.64], "k_mesh": [4, 4, 1], "largest_force_eV_per_angstrom": 0.067, "relaxation_settled": true, "thickest_mixed_layer_angstrom": 0.0, "contact_atoms": 54, "contact_atoms_over_3.6_angstrom_from_the_semiconductors": 30, "structure_from_the_learned_potential": {"lattice_angstrom": [[4.37, 6.18, 0.0], [-8.74, 6.18, 0.0], [-4.524, 1.646, 41.37]], "species": ["Ge", "Ge", "Ge", "Ge", "Nb", "Nb", "Nb", "Nb", "Nb", "Nb", "Nb", "Nb", "Nb", "Nb", "Sb", "Sb", "Al", "Al", "Sb", "Al", "Sb", "Al", "Al", "Sb", "Al", "Al", "Sb", "Sb", "Sb", "Al", "Sb", "Sb", "Al", "Al", "Al", "Sb", "Al", "Al", "Al", "Sb", "Sb", "Sb", "Al", "Al", "Al", "Sb", "Sb", "Sb", "Al", "Al", "Al", "Sb", "Sb", "Sb", "Al", "Al", "Al", "Sb", "Sb", "Sb", "Al", "Al", "Al", "Sb", "Sb", "Sb", "Al", "Al", "Al", "Sb", "Sb", "Sb", "Al", "Al", "Al", "Sb", "Sb", "Sb", "Sb", "Sb", "Al", "Al", "Sb", "Al", "Al", "Al", "Al", "Sb", "Sb", "Sb", "Sb", "Sb", "Al", "Al", "Sb", "Al", "Al", "Al", "Nb", "Nb", "Nb", "Nb", "Nb", "Nb", "Nb", "Nb", "Ge", "Ge", "Ge", "Ge", "Nb", "Nb", "Nb", "Nb", "Nb", "Nb", "Nb", "Nb", "Nb", "Nb", "Nb", "Nb", "Ge", "Ge", "Ge", "Ge", "Nb", "Nb", "Nb", "Nb", "Nb", "Nb", "Nb", "Nb", "Nb", "Nb", "Nb", "Nb"], "cartesian_positions_angstrom": [[-4.514, 9.81, -16.762], [-4.406, 5.306, -16.748], [-0.091, 2.132, -16.658], [-0.097, 6.792, -16.617], [-7.201, 5.978, -15.693], [-2.856, 2.863, -15.783], [2.658, 6.084, -15.78], [-1.916, 8.974, -15.431], [-0.107, 4.454, -14.929], [-6.657, 9.084, -14.924], [-2.29, 5.98, -14.891], [-4.462, 7.521, -14.812], [-0.453, 1.43, -13.985], [0.409, 7.474, -13.928], [-4.662, 4.452, -13.944], [-4.297, 10.539, -13.91], [1.892, 5.283, -13.287], [-2.079, 3.49, -13.27], [-2.108, 7.98, -12.509], [-0.686, 5.548, -12.355], [-6.542, 7.796, -12.343], [-4.194, 6.25, -12.052], [-4.26, 12.267, -11.771], [2.105, 7.566, -11.571], [-6.579, 9.234, -9.991], [-2.137, 9.259, -9.948], [-0.008, 4.641, -9.887], [-4.355, 4.702, -9.846], [-4.352, 10.714, -9.687], [-2.176, 3.164, -9.597], [-2.161, 7.726, -7.722], [-6.565, 7.767, -7.717], [-0.006, 6.154, -7.66], [-4.39, 6.218, -7.627], [-8.712, 6.196, -7.588], [2.176, 7.673, -7.555], [-2.185, 9.27, -5.463], [-6.555, 9.27, -5.463], [-2.185, 3.09, -5.463], [-4.37, 4.635, -5.463], [-4.37, 10.816, -5.463], [0.0, 4.635, -5.463], [-4.37, 6.18, -3.278], [-4.37, 12.361, -3.278], [0.0, 6.18, -3.278], [-2.185, 7.725, -3.278], [-6.555, 7.725, -3.278], [2.185, 7.725, -3.278], [-2.185, 9.27, -1.092], [-6.555, 9.27, -1.092], [-2.185, 3.09, -1.092], [-4.37, 4.635, -1.092], [-4.37, 10.816, -1.092], [0.0, 4.635, -1.092], [-4.37, 6.18, 1.092], [-8.74, 6.18, 1.092], [0.0, 6.18, 1.092], [-2.185, 7.725, 1.092], [-6.555, 7.725, 1.092], [2.185, 7.725, 1.092], [-2.185, 9.27, 3.278], [-6.555, 9.27, 3.278], [-2.185, 3.09, 3.278], [-4.37, 4.635, 3.278], [-4.37, 10.816, 3.278], [0.0, 4.635, 3.278], [-4.37, 6.18, 5.463], [-8.74, 6.18, 5.463], [0.0, 6.18, 5.463], [-2.185, 7.725, 5.463], [-6.555, 7.725, 5.463], [2.185, 7.725, 5.463], [-2.196, 9.271, 7.623], [-6.55, 9.301, 7.629], [-2.194, 3.091, 7.63], [-4.385, 4.628, 7.66], [-4.359, 10.837, 7.66], [-0.006, 4.636, 7.685], [-2.188, 7.654, 9.75], [2.157, 7.695, 9.789], [-8.69, 6.266, 9.804], [-4.4, 6.17, 9.841], [-6.513, 7.794, 9.846], [-0.012, 6.127, 9.924], [-2.183, 3.17, 11.858], [-2.252, 9.195, 11.893], [2.148, 3.253, 11.956], [-4.317, 10.917, 11.987], [-4.462, 4.627, 12.066], [-0.054, 4.703, 12.208], [-2.04, 7.378, 13.944], [-2.488, 1.762, 14.095], [-7.124, 5.049, 14.19], [-4.541, 6.425, 14.217], [-6.093, 8.626, 14.441], [-0.475, 4.918, 15.1], [-4.279, 4.025, 15.208], [0.019, 1.09, 15.263], [-0.228, 7.625, 16.071], [-4.674, 10.721, 16.118], [-2.453, 9.235, 16.117], [1.938, 6.032, 16.143], [-6.167, 6.201, 16.458], [-2.919, 6.016, 16.529], [-1.845, 3.092, 16.619], [1.215, 3.056, 16.756], [-4.591, 8.377, 17.732], [-0.289, 5.332, 17.786], [-4.593, 3.796, 17.782], [-0.261, 0.726, 17.808], [-2.934, 10.81, 18.458], [-1.906, 7.618, 18.496], [1.412, 7.673, 18.516], [2.493, 4.535, 18.534], [-2.444, 4.565, 19.398], [-6.778, 7.66, 19.361], [-4.611, 6.122, 19.353], [-0.242, 3.023, 19.429], [-4.052, 9.217, 20.349], [0.324, 6.141, 20.385], [-0.822, 9.177, 20.366], [3.556, 6.065, 20.383], [-6.8, 5.352, 21.193], [-2.433, 2.234, 21.218], [-2.437, 6.866, 21.201], [1.941, 3.794, 21.234], [-5.156, 7.655, 22.052], [-0.825, 4.52, 22.029], [-4.071, 4.572, 22.048], [0.346, 1.519, 22.023], [-0.222, 7.635, 23.015], [-4.63, 10.768, 23.042], [-2.435, 9.202, 22.968], [1.948, 6.115, 23.091], [-6.259, 6.166, 23.891], [-1.871, 2.976, 23.912], [-2.988, 6.08, 23.88], [1.404, 3.046, 23.926]]}, "structure_relaxed_in_r2scan": {"lattice_angstrom": [[4.37, 6.18, 0.0], [-8.74, 6.18, 0.0], [-4.534, 1.625, 41.3]], "species": ["Ge", "Ge", "Ge", "Ge", "Nb", "Nb", "Nb", "Nb", "Nb", "Nb", "Nb", "Nb", "Nb", "Nb", "Sb", "Sb", "Al", "Al", "Sb", "Al", "Sb", "Al", "Al", "Sb", "Al", "Al", "Sb", "Sb", "Sb", "Al", "Sb", "Sb", "Al", "Al", "Al", "Sb", "Al", "Al", "Al", "Sb", "Sb", "Sb", "Al", "Al", "Al", "Sb", "Sb", "Sb", "Al", "Al", "Al", "Sb", "Sb", "Sb", "Al", "Al", "Al", "Sb", "Sb", "Sb", "Al", "Al", "Al", "Sb", "Sb", "Sb", "Al", "Al", "Al", "Sb", "Sb", "Sb", "Al", "Al", "Al", "Sb", "Sb", "Sb", "Sb", "Sb", "Al", "Al", "Sb", "Al", "Al", "Al", "Al", "Sb", "Sb", "Sb", "Sb", "Sb", "Al", "Al", "Sb", "Al", "Al", "Al", "Nb", "Nb", "Nb", "Nb", "Nb", "Nb", "Nb", "Nb", "Ge", "Ge", "Ge", "Ge", "Nb", "Nb", "Nb", "Nb", "Nb", "Nb", "Nb", "Nb", "Nb", "Nb", "Nb", "Nb", "Ge", "Ge", "Ge", "Ge", "Nb", "Nb", "Nb", "Nb", "Nb", "Nb", "Nb", "Nb", "Nb", "Nb", "Nb", "Nb"], "cartesian_positions_angstrom": [[-4.506, 9.825, -16.797], [-4.396, 5.321, -16.787], [-0.081, 2.161, -16.674], [-0.113, 6.817, -16.62], [-7.215, 6.001, -15.731], [-2.8, 2.85, -15.757], [2.633, 6.146, -15.756], [-1.9, 8.956, -15.458], [-0.083, 4.458, -14.916], [-6.659, 9.134, -14.89], [-2.287, 5.954, -14.913], [-4.457, 7.539, -14.817], [-0.426, 1.47, -13.984], [0.394, 7.498, -13.929], [-4.646, 4.476, -13.96], [-4.258, 10.541, -13.925], [1.919, 5.308, -13.296], [-2.069, 3.524, -13.237], [-2.125, 7.923, -12.469], [-0.659, 5.536, -12.344], [-6.532, 7.755, -12.348], [-4.198, 6.214, -12.032], [-4.284, 12.232, -11.774], [2.108, 7.573, -11.572], [-6.584, 9.219, -10.012], [-2.131, 9.23, -9.96], [-0.003, 4.65, -9.876], [-4.371, 4.698, -9.815], [-4.35, 10.694, -9.685], [-2.181, 3.19, -9.615], [-2.168, 7.727, -7.709], [-6.574, 7.769, -7.71], [-0.002, 6.165, -7.658], [-4.398, 6.219, -7.624], [-8.722, 6.191, -7.603], [2.178, 7.692, -7.57], [-2.185, 9.27, -5.463], [-6.555, 9.27, -5.463], [-2.185, 3.09, -5.463], [-4.37, 4.635, -5.463], [-4.37, 10.816, -5.463], [0.0, 4.635, -5.463], [-4.37, 6.18, -3.278], [-4.37, 12.361, -3.278], [0.0, 6.18, -3.278], [-2.185, 7.725, -3.278], [-6.555, 7.725, -3.278], [2.185, 7.725, -3.278], [-2.185, 9.27, -1.092], [-6.555, 9.27, -1.092], [-2.185, 3.09, -1.092], [-4.37, 4.635, -1.092], [-4.37, 10.816, -1.092], [0.0, 4.635, -1.092], [-4.37, 6.18, 1.092], [-8.74, 6.18, 1.092], [0.0, 6.18, 1.092], [-2.185, 7.725, 1.092], [-6.555, 7.725, 1.092], [2.185, 7.725, 1.092], [-2.185, 9.27, 3.278], [-6.555, 9.27, 3.278], [-2.185, 3.09, 3.278], [-4.37, 4.635, 3.278], [-4.37, 10.816, 3.278], [0.0, 4.635, 3.278], [-4.37, 6.18, 5.463], [-8.74, 6.18, 5.463], [0.0, 6.18, 5.463], [-2.185, 7.725, 5.463], [-6.555, 7.725, 5.463], [2.185, 7.725, 5.463], [-2.189, 9.265, 7.632], [-6.537, 9.296, 7.648], [-2.188, 3.084, 7.645], [-4.38, 4.629, 7.656], [-4.347, 10.843, 7.649], [0.002, 4.631, 7.677], [-2.174, 7.648, 9.753], [2.167, 7.682, 9.796], [-8.666, 6.271, 9.793], [-4.396, 6.174, 9.845], [-6.499, 7.817, 9.88], [-0.004, 6.109, 9.93], [-2.152, 3.15, 11.872], [-2.229, 9.191, 11.894], [2.193, 3.266, 12.027], [-4.261, 10.921, 11.956], [-4.427, 4.613, 12.062], [-0.037, 4.696, 12.226], [-2.063, 7.409, 13.947], [-2.535, 1.775, 14.139], [-7.149, 5.088, 14.213], [-4.563, 6.421, 14.21], [-5.973, 8.698, 14.536], [-0.468, 4.925, 15.098], [-4.32, 4.032, 15.199], [0.005, 1.063, 15.282], [-0.248, 7.641, 16.06], [-4.669, 10.727, 16.148], [-2.485, 9.24, 16.124], [1.956, 6.022, 16.127], [-6.151, 6.235, 16.492], [-2.915, 5.965, 16.564], [-1.825, 3.112, 16.635], [1.162, 3.024, 16.773], [-4.608, 8.36, 17.776], [-0.278, 5.319, 17.807], [-4.603, 3.816, 17.787], [-0.284, 0.718, 17.846], [-2.945, 10.82, 18.436], [-1.907, 7.595, 18.44], [1.388, 7.665, 18.48], [2.468, 4.545, 18.484], [-2.453, 4.563, 19.392], [-6.796, 7.668, 19.397], [-4.623, 6.113, 19.367], [-0.257, 3.02, 19.432], [-4.065, 9.248, 20.333], [0.322, 6.14, 20.353], [-0.806, 9.166, 20.331], [3.551, 6.064, 20.382], [-6.805, 5.346, 21.158], [-2.438, 2.226, 21.177], [-2.428, 6.881, 21.157], [1.932, 3.809, 21.198], [-5.151, 7.663, 22.003], [-0.854, 4.524, 21.974], [-4.079, 4.586, 21.993], [0.351, 1.545, 21.96], [-0.233, 7.651, 22.948], [-4.638, 10.76, 22.944], [-2.443, 9.204, 22.9], [1.947, 6.108, 23.042], [-6.264, 6.141, 23.845], [-1.892, 3.005, 23.88], [-2.966, 6.105, 23.824], [1.404, 3.023, 23.874]]}}], "notes_on_the_results": {"notes": ["the search could add or remove atoms at the chemical potentials given, as if from a reservoir, and the interface energy includes what that gained; had the two crystals been their only source, with pure elements left over, the same cells would give 0.98 J/m², or less if those elements reacted in turn"]}, "run_times": ["structure search with the learned potential PET-MAD, 2 runs (138 to 182 atoms): 1,163 to 1,252 s each on 16 vCPUs (AMD EPYC).", "r²SCAN relaxation in our DFT code, 2 runs (138 to 182 atoms): 242 to 1,125 s each on 16 vCPUs (AMD EPYC, Intel Xeon).", "r²SCAN single point in our DFT code (182 atoms): 402 s on 60 vCPUs (Intel Xeon).", "r²SCAN single point in our DFT code (138 atoms): 203 s on 16 vCPUs (AMD EPYC)."]}